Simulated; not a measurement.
{"title": "On SnF₄(001), one Sn atom takes 1 DME", "sort": "ligand addition", "process": "A model of a step in thermal atomic layer etching. Materials and reagents are varied systematically, so this pair needn't be a known or workable etch.", "surface": "SnF₄(001). The reacting atom is one of the top Sn atoms, chosen for its low coordination. It starts with 6 F as neighbours, of which 2 F are terminal.", "notation": "Each energy is that of its equation's right side less the left, so it's negative where energy is released. What isn't in square brackets is a gas. DME is 1,2-dimethoxyethane.", "series": [{"series": "On fluorides and fluorinated surfaces, a metal atom takes 1 DME", "what_changes": "the surface", "here": "SnF₄(001)"}, {"series": "On SnF₄(001), one Sn atom takes 1 of a neutral base", "what_changes": "the ligand", "here": "DME"}], "method": {"slab": "The slab was cut from the crystal, at r²SCAN+rVV10's lattice, as a stoichiometric and nonpolar one whose ending the learned potential PET-MAD chose. Both its sides were relaxed in r²SCAN+rVV10 before its lowest atoms were held. For this record DFT relaxed all but the 40 held atoms of the slab's 150 (Sn₃₀F₁₂₀), in a periodic cell of 12.84 by 12.84 Å at 90° (1.65 nm²) that is 30 Å high.", "dft": "Plane-wave PAW DFT in our DFT code, with a cutoff of 570 eV (around which the plane waves fade out), the Γ point alone, Gaussian smearing of 0.02 eV and a dipole correction. Each gas is one molecule in a box, at the same cutoff. Structures were converged on r²SCAN+rVV10's own forces, to 0.03 eV/Å unless a doubt says otherwise, by our optimiser, in which a learned potential only chooses the next point. Each energy is then a single point with a search for lower electronic states, magnetic ones included. The values in HSE06-D3(BJ), rev-vdW-DF2, RPBE and ωB97M-V are such single points on r²SCAN+rVV10's structures, and not those methods' own minima or saddles. RPBE has no dispersion term, so can put a state that dispersion binds, as it does a large adsorbed molecule, far too high.", "search": "Each changed surface was searched with the potential PET-MAD-S 1.6, learned from r²SCAN without spin, with D3(BJ) added, in 240 to 480 relaxations from random starts, short hot dynamics, ligands placed anew and hops of anions. Only forms in which every ligand is whole and bonded to the reacting atom, and no other metal atom has moved by over 1.6 Å, were counted. Those counts include a deeper search, from new starts and with more moves of anions, for the surface without its Sn atom and 4 F. The vacancy was also searched without the limit on moves, which gained 0.1 eV at most. Molecules' shapes and spins were searched with the learned potential OrbMol-v2. DFT relaxed the lowest one or few of each, and its own lowest is given. A lower form may exist.", "crystal": "The bulk crystal is SnF₄ in the space group I4/mmm, relaxed in r²SCAN+rVV10, with a 6×6×7 mesh of k-points."}, "known_errors": ["This sort of step hasn't been checked against measurements on surfaces.", "A search with twice the effort and another seed led DFT to a form of one of the changed surfaces over 0.1 eV lower in 11 of 46 repeated cases (by up to 1.33 eV). Those repeats were made without any deeper search. On halides, slabs with 1.5 to 2.1 times the atoms changed 12 cases' energies by 0.076 eV on average (2.1% of their mean size), and by at most 0.22. VASP, on the same structures and where it found the same total moments, changed 26 cases' energies by 0.035 eV on average (1.3% of their mean size), and by at most 0.18. A finer k-mesh changed 24 cases' energies by 0.007 eV on average (0.2% of their mean size), and by at most 0.08.", "With two or more ligands on the atom, one search alone can miss a far lower form. ", "Molecules and crystals passed our check of the changes between like cases, against measured or tabulated enthalpies, which include the vibrations that these energies lack. r²SCAN+rVV10's mean errors, with their shares of the enthalpies' mean size, were 0.17 eV (5%) for 19 sublimations of halides, 0.10 eV (9%) for 13 gaseous dimers and adducts, 0.31 eV (33%) for 9 gas reactions that each exchange two to four F for Cl (half of it from InF₃ alone) and 0.33 eV (35%) for 4 reactions that form gaseous acetylacetonates. In the first two groups its values mostly lie above the enthalpies. On r²SCAN+rVV10's structures the four shares were 4, 8, 50 and 52% in HSE06-D3(BJ); 11, 10, 39 and 46% in rev-vdW-DF2; 43, 42, 41 and 53% in RPBE; 4, 5, 35 and 24% in ωB97M-V.", "Energies are electronic ones, extrapolated to no smearing, with no zero-point, thermal or entropy terms and no spin–orbit coupling. They hold for this slab and coverage, and the slab's size wasn't varied for this case.", "These are differences between minima. No barrier was calculated, nor any decomposition of the ligands, and each gas is the one written molecule, though some would condense or form larger ones."], "values": [{"quantity": "energy to take up the last ligand", "definition": "[the starting surface] + DME → [the surface with 1 DME on its Sn atom]", "eV": {"r²SCAN+rVV10": -1.3, "HSE06-D3(BJ)": -0.97, "rev-vdW-DF2": -1.31, "RPBE": -0.4, "ωB97M-V": -1.3}, "agreement": "The 4 methods with dispersion agree on the sign, and span 0.34 eV, or 26% of r²SCAN+rVV10's value. RPBE, without dispersion, has the same sign as r²SCAN+rVV10."}, {"quantity": "energy for the atom to leave with its ligands", "definition": "[the surface with 1 DME on its Sn atom] → [the surface without its Sn atom and 4 F] + SnF₄(DME)", "eV": {"r²SCAN+rVV10": 4.17, "HSE06-D3(BJ)": 3.65, "rev-vdW-DF2": 3.23, "RPBE": 1.26, "ωB97M-V": 4.0}, "agreement": "The 4 methods with dispersion agree on the sign, and span 0.94 eV, or 23% of r²SCAN+rVV10's value. RPBE, without dispersion, has the same sign as r²SCAN+rVV10."}, {"quantity": "energy for the atom to leave as its plain halide", "definition": "[the starting surface] → [the surface without its Sn atom and 4 F] + SnF₄", "eV": {"r²SCAN+rVV10": 4.56, "HSE06-D3(BJ)": 4.04, "rev-vdW-DF2": 3.28, "RPBE": 1.47, "ωB97M-V": 4.3}, "agreement": "The 4 methods with dispersion agree on the sign, and span 1.28 eV, or 28% of r²SCAN+rVV10's value. RPBE, without dispersion, has the same sign as r²SCAN+rVV10."}, {"quantity": "energy of the whole removal from this site", "definition": "[the starting surface] + DME → [the surface without its Sn atom and 4 F] + SnF₄(DME)", "eV": {"r²SCAN+rVV10": 2.87, "HSE06-D3(BJ)": 2.68, "rev-vdW-DF2": 1.92, "RPBE": 0.86, "ωB97M-V": 2.7}, "agreement": "The 4 methods with dispersion agree on the sign, and span 0.95 eV, or 33% of r²SCAN+rVV10's value. RPBE, without dispersion, has the same sign as r²SCAN+rVV10."}, {"quantity": "energy of the whole removal from the bulk crystal", "definition": "[one Sn atom's share of the bulk crystal] + DME → SnF₄(DME)", "eV": {"r²SCAN+rVV10": 0.43, "HSE06-D3(BJ)": 0.38, "rev-vdW-DF2": 0.11, "RPBE": -0.31, "ωB97M-V": 0.36}, "agreement": "The 4 methods with dispersion agree on the sign, and span 0.32 eV, or 74% of r²SCAN+rVV10's value. RPBE, without dispersion, has the opposite sign to r²SCAN+rVV10."}], "states": {"about": "All of these are r²SCAN+rVV10's, unless a key names another method. An atom's number is its place in the cell, and a bonded neighbour is any atom within about 1.3 times the sum of the covalent radii. A slab's gap and edges are those of the whole thin slab at its k-points, surface states and underside included, so they aren't the material's own. Where a molecule has no bound empty level, its LUMO is a state of its box. The dipole is the whole cell's, and is positive where its positive end is on top. Numbers differ from state to state. Positions are those of the reacting atom, its ligands and their bonded neighbours, or of the atoms around a vacancy, with the vacuum along +z.", "each": [{"state": "the starting surface", "formula": "Sn₃₀F₁₂₀", "bonded_neighbours_Å": {"Sn13": "F79 1.87, F80 1.89, F78 2.03, F83 2.03, F117 2.03, F92 2.03"}, "bonds_that_tie_it_to_the_surface_Å": {"Sn13": [2.03, 2.03, 2.03, 2.03]}, "bader_charges_e": {"Sn13": 2.87}, "gap_eV": {"r²SCAN+rVV10": 4.47, "HSE06-D3(BJ)": 5.94}, "band_edges_from_the_vacuum_eV": {"r²SCAN+rVV10": {"highest_filled": -11.32, "lowest_empty": -6.85}, "HSE06-D3(BJ)": {"highest_filled": -12.55, "lowest_empty": -6.61}}, "dipole_e_Å": 0.0, "positions_Å": "Sn13 6.42 0.00 15.54; F78 7.06 1.93 15.56; F79 6.42 0.00 17.41; F80 6.42 0.00 13.65; F83 8.35 -0.64 15.56; F92 5.78 -1.93 15.56; F117 4.49 0.64 15.56"}, {"state": "the surface with 1 DME on its Sn atom", "formula": "Sn₃₀C₄H₁₀O₂F₁₂₀", "other_starts_relaxed_by_dft_lie_higher_by_eV": [0.02, 0.02, 0.04], "bonded_neighbours_Å": {"Sn13": "F80 1.89, F117 2.08, F79 2.08, F92 2.10, F78 2.11, F83 2.13, O151 2.07"}, "bonds_that_tie_it_to_the_surface_Å": {"Sn13": [2.08, 2.08, 2.1, 2.11, 2.13]}, "ligands'_bonds_to_metal_atoms_Å": ["DME: O151–Sn13 2.07"], "rise_from_its_starting_place_Å": 0.15, "bader_charges_e": {"Sn13": 2.83, "O151": -1.11, "O155": -1.13, "sum over the ligands": 0.22}, "gap_eV": {"r²SCAN+rVV10": 1.25, "HSE06-D3(BJ)": 2.37}, "band_edges_from_the_vacuum_eV": {"r²SCAN+rVV10": {"highest_filled": -6.86, "lowest_empty": -5.61}, "HSE06-D3(BJ)": {"highest_filled": -7.73, "lowest_empty": -5.36}}, "dipole_e_Å": 1.15, "positions_Å": "Sn13 6.14 0.08 15.69; F78 7.36 1.80 15.70; F79 4.90 1.73 15.92; F80 6.21 0.06 13.80; F83 8.17 -0.60 15.68; F92 6.04 -2.02 15.70; F117 4.15 -0.46 15.95; O151 6.32 0.06 17.75; C152 5.64 -0.96 18.57; C153 6.63 1.29 18.52; C154 8.07 1.30 18.92; O155 8.28 0.24 19.82; C156 9.63 0.20 20.28; H157 5.63 -1.89 18.01; H158 6.23 -1.06 19.47; H159 4.63 -0.61 18.77; H160 5.96 1.27 19.38; H161 6.38 2.14 17.89; H162 8.72 1.21 18.04; H163 8.28 2.28 19.38; H164 10.32 0.09 19.44; H165 9.71 -0.66 20.94; H166 9.87 1.12 20.83"}, {"state": "DME", "formula": "C₄H₁₀O₂", "bader_charges_e": {"O5": -1.12}}, {"state": "the surface without its Sn atom and 4 F", "formula": "Sn₂₉F₁₁₆", "other_starts_relaxed_by_dft_lie_higher_by_eV": [0.0, 0.07, 0.16], "bonded_neighbours_Å": {"F82": "Sn4 1.90", "F78": "Sn21 1.90", "F77": "Sn10 1.86", "F79": "Sn20 1.90", "Sn21": "F113 1.88, F78 1.90, F114 1.92, F123 2.08, F112 2.10, F143 2.13", "Sn15": "F92 1.86, F93 1.88, F102 2.00, F124 2.01, F91 2.04", "Sn10": "F77 1.86, F70 1.88, F67 2.00, F68 2.01, F69 2.04", "Sn20": "F105 1.89, F79 1.90, F111 2.02, F75 2.03, F99 2.04, F110 2.04"}, "gap_eV": {"r²SCAN+rVV10": 3.42, "HSE06-D3(BJ)": 4.88}, "dipole_e_Å": 0.05, "positions_Å": "Sn10 7.72 16.62 15.20; Sn15 5.11 9.08 15.18; Sn20 5.14 15.41 11.73; Sn21 2.71 14.12 15.61; F77 7.22 15.30 16.40; F78 4.50 13.52 15.63; F79 5.30 15.49 13.62; F82 8.34 12.18 15.63"}, {"state": "SnF₄(DME)", "formula": "SnC₄H₁₀O₂F₄", "bonded_neighbours_Å": {"Sn1": "F3 1.91, F2 1.91, F5 1.93, F4 1.93, O10 2.28, O6 2.28"}, "bader_charges_e": {"Sn1": 2.75, "F2": -0.73, "F3": -0.73, "F4": -0.73, "F5": -0.73, "O6": -1.12, "O10": -1.12}, "homo_lumo_gap_eV": {"r²SCAN+rVV10": 6.21, "HSE06-D3(BJ)": 7.42}, "positions_Å": "Sn1 9.23 8.78 9.88; F2 9.59 9.63 11.56; F3 10.13 7.10 9.86; F4 10.55 9.77 8.87; F5 7.49 8.09 10.34; O6 8.01 10.61 9.28; C7 8.54 11.87 9.75; C8 7.78 10.60 7.87; C9 7.34 9.21 7.50; O10 8.42 8.32 7.81; C11 8.07 6.94 7.59; H12 8.70 11.76 10.82; H13 9.49 12.07 9.25; H14 7.81 12.65 9.54; H15 8.71 10.87 7.35; H16 7.00 11.33 7.63; H17 6.45 8.92 8.07; H18 7.13 9.16 6.43; H19 7.22 6.67 8.22; H20 8.94 6.36 7.88; H21 7.84 6.81 6.53"}, {"state": "SnF₄", "formula": "SnF₄", "bonded_neighbours_Å": {"Sn1": "F5 1.88, F4 1.88, F2 1.88, F3 1.88"}, "bader_charges_e": {"Sn1": 2.72, "F5": -0.68}}]}, "run_times": ["r²SCAN+rVV10 relaxation in our DFT code, with the learned potential PET-MAD choosing the steps, 14 runs (145 to 166 atoms): 55 to 123 s each on 16 vCPUs (AMD EPYC).", "r²SCAN+rVV10 single point in our DFT code, with a search for lower electronic states, 14 runs (145 to 166 atoms): 74 to 215 s each on 16 vCPUs (AMD EPYC, AMD EPYC 9755, Intel Xeon).", "search for low forms with the learned potential PET-MAD and D3(BJ), 5 runs (145 to 166 atoms): 1,946 to 8,498 s each on 16 vCPUs (AMD EPYC, Intel Xeon).", "search for low forms with the learned potential PET-MAD and D3(BJ) (150 atoms): 3,029 s on 32 vCPUs (AMD EPYC).", "rev-vdW-DF2 single point in our DFT code, with a search for lower electronic states, 4 runs (145 to 166 atoms): 54 to 93 s each on 16 vCPUs (AMD EPYC).", "RPBE single point in our DFT code, with a search for lower electronic states, 4 runs (145 to 166 atoms): 41 to 105 s each on 16 vCPUs (AMD EPYC).", "HSE06-D3(BJ) single point in our DFT code, with a search for lower electronic states, 2 runs (145 to 150 atoms): 19 to 20 s each on one H200.", "ωB97M-V single point in our DFT code, with a search for lower electronic states, 2 runs (145 to 150 atoms): 34 to 40 s each on one H200.", "HSE06-D3(BJ) single point in our DFT code, with a search for lower electronic states (166 atoms): 25 s on one H100.", "ωB97M-V single point in our DFT code, with a search for lower electronic states (166 atoms): 46 s on one H100.", "search for a molecule's low forms with the learned potential OrbMol-v2, 3 runs (5 to 21 atoms): 13 to 57 s each on 8 vCPUs (AMD EPYC, Intel Xeon).", "r²SCAN+rVV10 relaxation of a molecule in our DFT code, with the learned potential OrbMol-v2 choosing the steps, 3 runs (5 to 21 atoms): 15 to 37 s each on 16 vCPUs (AMD EPYC).", "r²SCAN+rVV10 single point of a molecule in our DFT code, with a search for lower electronic states, 2 runs (5 to 16 atoms): 35 to 47 s each on 8 vCPUs (AMD EPYC).", "rev-vdW-DF2 single point of a molecule in our DFT code, with a search for lower electronic states, 2 runs (5 to 16 atoms): 20 to 30 s each on 8 vCPUs (AMD EPYC).", "RPBE single point of a molecule in our DFT code, with a search for lower electronic states, 2 runs (5 to 16 atoms): 10 to 15 s each on 8 vCPUs (AMD EPYC).", "HSE06-D3(BJ) single point of a molecule in our DFT code, with a search for lower electronic states, 2 runs (5 to 16 atoms): 10 to 13 s each on one H200.", "ωB97M-V single point of a molecule in our DFT code, with a search for lower electronic states, 2 runs (5 to 16 atoms): 13 to 20 s each on one H200.", "r²SCAN+rVV10 single point of a molecule in our DFT code, with a search for lower electronic states (21 atoms): 42 s on 16 vCPUs (AMD EPYC).", "rev-vdW-DF2 single point of a molecule in our DFT code, with a search for lower electronic states (21 atoms): 33 s on 16 vCPUs (AMD EPYC).", "RPBE single point of a molecule in our DFT code, with a search for lower electronic states (21 atoms): 42 s on 16 vCPUs (Intel Xeon).", "HSE06-D3(BJ) single point of a molecule in our DFT code, with a search for lower electronic states (21 atoms): 13 s on one H100.", "ωB97M-V single point of a molecule in our DFT code, with a search for lower electronic states (21 atoms): 23 s on one H100.", "HSE06-D3(BJ) single point in our DFT code, with a search for lower electronic states (145 atoms): 587 s on 16 vCPUs (Intel Xeon 6975P-C).", "ωB97M-V single point in our DFT code, with a search for lower electronic states (145 atoms): 1,337 s on 16 vCPUs (AMD EPYC).", "r²SCAN+rVV10 single point of the bulk crystal in our DFT code, with a search for lower electronic states (5 atoms): 7 s on 16 vCPUs (AMD EPYC).", "rev-vdW-DF2 single point of the bulk crystal in our DFT code, with a search for lower electronic states (5 atoms): 5 s on 16 vCPUs (AMD EPYC).", "RPBE single point of the bulk crystal in our DFT code, with a search for lower electronic states (5 atoms): 6 s on 16 vCPUs (AMD EPYC).", "HSE06-D3(BJ) single point of the bulk crystal in our DFT code, with a search for lower electronic states (5 atoms): 16 s on one H200.", "ωB97M-V single point of the bulk crystal in our DFT code, with a search for lower electronic states (5 atoms): 18 s on one H100."]}